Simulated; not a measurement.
{"material": "amorphous SiO₂/largely crystalline HfO₂ with an oxide layer of 75% Y and 25% Sc", "family": "dipole layers between amorphous silica and largely crystalline hafnia", "design": {"dopant": "Y", "codopant": "Sc", "share": 25}, "added_cations_1e14_per_cm2": {"Sc": 1.81, "Y": 5.44}, "method": "Learned potentials made this structure. NEP89 quenched the two films, and PET-MAD relaxed them, and then, with every mass set to 25 u, melted the middle of the stack at 5000 K, held it at 3200 K for 4.5 ps, cooled it to 1400 K in 9 ps and then to 100 K, and relaxed it. r²SCAN at 500 eV (PAW, Γ point, dipole correction) then relaxed it for up to 12 steps, towards 0.12 eV/Å. Atoms tagged 0 stayed where the potentials put them, and those tagged 2 moved as one body. The undoped stacks' and crystalline oxides' values were calculated beforehand in the DFT code, with the same PAW files. A threshold shift is the vacuum step of a blank, which is the same stack with a layer of HfO₂, less this stack's.", "check_against_measurements": "This method missed its check: for six elements, differences between mean shifts were 0.32 V off, where 0.25 was allowed and predicting no change gives 0.44. That supports a large change's direction, and not its size. The other quantities are unchecked. Measured with Sc alone, in other stacks: −0.05 V for a whole film of its oxide, with fixed charge taken out (Adachi et al., ECS Transactions 11(4), 157, 2007). Measured with Y alone, in other stacks: −0.14 V for 0.1 nm of its oxide, and −0.22 V for 0.7 nm (Zheng et al., IEEE Transactions on Electron Devices, 2022).", "limits": "There is no silicon channel, gate metal or fixed charge, and the layer was put at the interface by hand. The potentials have no explicit long-range electrostatics. PET-MAD's energies favour large dipoles more than r²SCAN's do, so it probably exaggerates differences between layers. The slab's free faces can set its gap. The melt's height is fixed by an assumed volume for each oxide, which the added thickness mostly repeats.", "note": "This is one small glass. Its step scatters from glass to glass by 0.6 to 1.2 V, depending on the layer, so only the mean of many is a prediction. A state's shares are as the DFT code divides it among the atoms, and another division would give other shares.", "zero_of_the_shifts": "The blank only adds HfO₂ to HfO₂, which should shift nothing, yet its vacuum step lies 0.26 ± 0.05 V from that of the stack with no layer, for an unknown cause. So the zero of these shifts is unsure by about that much, and those from the blank were mostly more negative than the measured ones.", "threshold_shift_of_all_cells_V": {"mean": -0.371, "standard_error": 0.071, "cells": 128, "mean_from_the_stack_with_no_layer": -0.106}, "r2SCAN": {"vacuum_step_hafnia_less_silica_eV": -1.504, "slab_gap_eV": 3.952, "highest_filled_state_shares": {"O": 0.95, "Si": 0.03, "Hf": 0.0, "Y": 0.01, "Sc": 0.0}, "lowest_empty_state_shares": {"O": 0.38, "Si": 0.01, "Hf": 0.58, "Y": 0.01, "Sc": 0.02}, "threshold_shift_V": 0.238, "largest_force_left_eV_per_angstrom": 0.055, "dopants": {"Sc": {"effective_coordination_number": 4.75, "oxygen_bond_angstrom": 2.086, "share_of_its_oxygens_on_Si": 0.7, "share_of_its_oxygens_on_Hf": 0.4}, "Y": {"effective_coordination_number": 5.36, "oxygen_bond_angstrom": 2.272, "share_of_its_oxygens_on_Si": 0.64, "share_of_its_oxygens_on_Hf": 0.36}}, "Si_O_Si_bridges": 40, "oxygens_on_one_Si": 17, "O_O_bonds": 0}, "structure_from_the_learned_potentials": {"cell_angstrom": [10.5, 10.5, 29.0], "elements": "O O Si O O O O O O Si Si O Si Si Si O O O Si O O O Si O O O Si Si O O Si O O O Si O Si O O Si O O O O O Si O Si O Si Si O O Si Si Si O O O O O Si O O O O Si Si O O O O Hf O O Hf Hf O O Hf O O O Hf O O O O O O O O O Hf O O O Hf Hf O O Hf O Hf O O Hf O Hf O Hf O O O Hf O Hf Hf O O O O O Hf Hf O Hf Hf Hf Hf O O O O O O Hf O O O O Hf O O Y O O O O Y Y Sc O Y O O O Y O O O Y O Sc", "tags": "01111011100000101111101111100001011011100010001001100011011011101101010121122121111122211211222211222111122221212111122222112112111111221122222211111111111111111111", "positions_angstrom": [[4.499, 5.243, 8.137], [2.192, 2.686, 9.569], [6.418, 6.94, 11.33], [4.476, 10.372, 14.854], [3.487, 9.835, 12.196], [5.368, 9.921, 7.967], [5.52, 8.288, 11.152], [9.882, 0.152, 10.157], [10.437, 5.921, 10.398], [0.792, 3.009, 8.788], [7.914, 2.068, 6.513], [8.447, 5.785, 8.647], [2.76, 0.124, 5.773], [0.438, 2.083, 6.003], [9.107, 6.612, 9.864], [2.792, 8.955, 5.36], [0.887, 6.692, 13.548], [9.302, 8.212, 9.519], [0.43, 8.222, 13.213], [7.977, 6.773, 11.028], [9.307, 10.012, 16.431], [0.823, 3.657, 5.618], [3.86, 8.493, 11.084], [6.063, 1.254, 9.973], [6.738, 9.203, 14.113], [9.68, 1.748, 12.478], [2.215, 0.212, 12.652], [3.788, 9.513, 8.161], [1.086, 4.467, 8.069], [6.609, 2.054, 5.508], [2.963, 7.455, 6.19], [3.426, 7.05, 10.063], [4.731, 3.863, 5.883], [9.656, 8.373, 14.19], [4.31, 5.74, 9.666], [4.02, 1.155, 5.354], [2.851, 3.197, 10.945], [8.508, 9.52, 11.976], [3.251, 7.52, 12.404], [8.201, 5.135, 7.19], [9.337, 1.757, 5.76], [6.716, 5.608, 6.621], [1.384, 0.918, 11.463], [8.079, 3.522, 7.217], [2.84, 0.066, 7.392], [6.01, 0.874, 8.383], [5.736, 5.799, 10.407], [5.057, 2.26, 6.041], [9.622, 5.495, 6.419], [10.35, 1.426, 11.032], [5.653, 1.809, 11.475], [3.342, 8.028, 7.667], [1.396, 0.926, 5.313], [5.08, 5.308, 6.608], [10.429, 0.697, 16.454], [6.516, 7.587, 14.247], [7.493, 1.018, 7.704], [0.303, 8.413, 11.596], [1.81, 3.754, 12.096], [1.676, 6.366, 6.207], [3.416, 4.674, 10.499], [5.849, 0.152, 14.033], [10.23, 2.701, 9.987], [4.261, 6.503, 5.81], [3.548, 9.495, 9.773], [7.525, 6.823, 15.293], [0.707, 5.04, 6.557], [9.519, 9.204, 10.793], [0.707, 1.94, 7.585], [2.41, 1.355, 13.774], [5.08, 1.998, 7.654], [4.072, 2.27, 11.403], [8.998, 4.588, 22.148], [1.942, 2.03, 19.42], [7.119, 9.988, 18.121], [3.746, 2.001, 23.254], [7.246, 2.002, 23.256], [7.273, 2.326, 17.975], [5.495, 5.95, 23.629], [2.006, 8.794, 17.604], [7.116, 7.488, 17.864], [5.45, 10.111, 20.048], [5.099, 7.385, 15.044], [8.923, 8.832, 18.171], [0.242, 8.725, 21.872], [8.999, 3.146, 23.678], [3.746, 8.724, 21.869], [5.931, 4.311, 15.748], [7.173, 4.913, 17.985], [3.75, 6.002, 21.67], [6.438, 6.657, 12.942], [9.022, 7.345, 19.68], [7.24, 8.723, 21.871], [8.991, 9.837, 22.155], [7.244, 6.004, 21.67], [8.992, 0.702, 23.628], [2.001, 4.951, 19.917], [0.236, 6.183, 19.308], [5.494, 9.84, 22.158], [7.25, 3.474, 21.862], [1.995, 3.144, 23.672], [0.307, 0.781, 19.613], [5.52, 4.786, 19.954], [3.662, 0.859, 19.5], [1.982, 3.037, 15.766], [0.246, 6.005, 21.669], [5.499, 4.59, 22.147], [5.495, 0.705, 23.635], [0.243, 7.247, 23.258], [8.906, 10.086, 19.953], [3.744, 7.248, 23.258], [10.271, 1.805, 17.694], [8.99, 8.392, 23.683], [3.944, 4.716, 17.951], [5.498, 3.382, 18.26], [9.037, 2.112, 19.879], [7.269, 6.227, 19.613], [0.244, 2.001, 23.252], [1.994, 5.948, 23.625], [3.748, 3.472, 21.86], [1.994, 0.702, 23.625], [0.242, 0.753, 21.669], [2.062, 10.136, 20.094], [7.235, 0.93, 19.57], [7.241, 7.248, 23.259], [10.209, 7.273, 17.402], [8.927, 3.442, 18.437], [1.994, 9.836, 22.153], [5.961, 6.113, 16.566], [3.787, 6.094, 19.469], [2.03, 7.274, 18.978], [3.753, 9.785, 18.052], [5.52, 7.377, 19.978], [8.935, 4.82, 19.966], [3.752, 0.753, 21.671], [1.994, 8.391, 23.681], [5.519, 8.755, 18.514], [5.416, 2.075, 19.758], [7.242, 0.754, 21.672], [0.246, 3.474, 21.858], [5.491, 8.395, 23.687], [1.998, 4.588, 22.147], [8.995, 5.95, 23.627], [5.497, 3.148, 23.673], [7.284, 3.441, 14.17], [6.516, 2.962, 12.208], [9.348, 4.364, 14.58], [0.055, 4.65, 17.931], [5.714, 0.516, 12.477], [1.74, 6.042, 11.476], [9.809, 6.428, 15.338], [3.057, 1.352, 15.725], [6.954, 1.218, 14.607], [8.8, 10.467, 13.902], [10.111, 1.422, 15.049], [1.532, 0.238, 16.503], [3.973, 2.046, 17.603], [2.047, 3.563, 17.889], [2.305, 8.067, 15.832], [0.308, 9.628, 18.421], [1.436, 9.5, 13.575], [0.655, 2.997, 13.936], [4.516, 7.123, 17.686], [3.392, 8.444, 14.262]]}, "structure_after_r2SCAN": {"cell_angstrom": [10.5, 10.5, 29.0], "elements": "O O Si O O O O O O Si Si O Si Si Si O O O Si O O O Si O O O Si Si O O Si O O O Si O Si O O Si O O O O O Si O Si O Si Si O O Si Si Si O O O O O Si O O O O Si Si O O O O Hf O O Hf Hf O O Hf O O O Hf O O O O O O O O O Hf O O O Hf Hf O O Hf O Hf O O Hf O Hf O Hf O O O Hf O Hf Hf O O O O O Hf Hf O Hf Hf Hf Hf O O O O O O Hf O O O O Hf O O Y O O O O Y Y Sc O Y O O O Y O O O Y O Sc", "tags": "01111011100000101111101111100001011011100010001001100011011011101101010121122121111122211211222211222111122221212111122222112112111111221122222211111111111111111111", "positions_angstrom": [[4.499, 5.243, 8.137], [2.202, 2.695, 9.543], [6.46, 6.976, 11.235], [4.428, 10.325, 14.772], [3.449, 9.794, 12.149], [5.368, 9.921, 7.967], [5.533, 8.306, 11.07], [9.861, 0.158, 9.969], [10.46, 5.922, 10.353], [0.792, 3.009, 8.788], [7.914, 2.068, 6.513], [8.447, 5.785, 8.647], [2.76, 0.124, 5.773], [0.438, 2.083, 6.003], [9.139, 6.622, 9.819], [2.792, 8.955, 5.36], [0.843, 6.681, 13.381], [9.31, 8.193, 9.372], [0.357, 8.202, 13.05], [8.034, 6.826, 11.004], [9.219, 9.944, 16.206], [0.823, 3.657, 5.618], [3.87, 8.47, 11.036], [6.062, 1.238, 9.96], [6.693, 9.156, 14.008], [9.608, 1.688, 12.343], [2.153, 0.165, 12.537], [3.788, 9.513, 8.161], [1.086, 4.467, 8.069], [6.609, 2.054, 5.508], [2.963, 7.455, 6.19], [3.45, 7.022, 10.03], [4.731, 3.863, 5.883], [9.549, 8.315, 13.977], [4.356, 5.726, 9.654], [4.02, 1.155, 5.354], [2.875, 3.187, 10.912], [8.45, 9.535, 11.765], [3.272, 7.487, 12.349], [8.201, 5.135, 7.19], [9.337, 1.757, 5.76], [6.716, 5.608, 6.621], [1.327, 0.866, 11.348], [8.079, 3.522, 7.217], [2.84, 0.066, 7.392], [6.01, 0.874, 8.383], [5.817, 5.829, 10.302], [5.057, 2.26, 6.041], [9.622, 5.495, 6.419], [10.303, 1.389, 10.914], [5.617, 1.766, 11.441], [3.342, 8.028, 7.667], [1.396, 0.926, 5.313], [5.08, 5.308, 6.608], [10.34, 0.629, 16.249], [6.469, 7.542, 14.124], [7.493, 1.018, 7.704], [0.279, 8.453, 11.443], [1.814, 3.752, 12.028], [1.676, 6.366, 6.207], [3.524, 4.639, 10.52], [5.809, 0.104, 13.974], [10.211, 2.722, 9.956], [4.261, 6.503, 5.81], [3.52, 9.486, 9.76], [7.457, 6.732, 15.146], [0.707, 5.04, 6.557], [9.503, 9.217, 10.616], [0.707, 1.94, 7.585], [2.35, 1.316, 13.639], [5.08, 1.998, 7.654], [4.033, 2.194, 11.382], [8.872, 4.49, 21.889], [1.827, 1.934, 19.208], [6.994, 9.915, 17.861], [3.621, 1.903, 22.995], [7.121, 1.904, 22.997], [7.164, 2.252, 17.732], [5.37, 5.852, 23.37], [1.881, 8.74, 17.433], [7.0, 7.408, 17.647], [5.336, 10.021, 19.798], [5.04, 7.355, 14.894], [8.797, 8.757, 17.932], [0.117, 8.626, 21.613], [8.874, 3.047, 23.419], [3.62, 8.625, 21.61], [5.816, 4.198, 15.584], [7.071, 4.835, 17.76], [3.625, 5.904, 21.411], [6.389, 6.622, 12.823], [8.907, 7.266, 19.447], [7.115, 8.624, 21.612], [8.865, 9.738, 21.896], [7.119, 5.905, 21.411], [8.866, 0.604, 23.369], [1.877, 4.858, 19.672], [0.116, 6.103, 19.066], [5.368, 9.742, 21.899], [7.125, 3.375, 21.603], [1.87, 3.045, 23.413], [0.189, 0.706, 19.369], [5.407, 4.697, 19.704], [3.552, 0.772, 19.252], [1.892, 2.983, 15.584], [0.121, 5.906, 21.41], [5.373, 4.492, 21.888], [5.369, 0.607, 23.376], [0.118, 7.149, 22.999], [8.77, 9.998, 19.702], [3.619, 7.15, 22.999], [10.169, 1.734, 17.481], [8.865, 8.293, 23.424], [3.822, 4.626, 17.718], [5.384, 3.305, 18.023], [8.913, 2.031, 19.642], [7.158, 6.154, 19.376], [0.119, 1.902, 22.993], [1.868, 5.85, 23.366], [3.623, 3.374, 21.601], [1.869, 0.603, 23.366], [0.117, 0.655, 21.41], [1.954, 10.024, 19.818], [7.118, 0.851, 19.311], [7.115, 7.149, 23.0], [10.108, 7.2, 17.189], [8.811, 3.367, 18.203], [1.868, 9.737, 21.894], [5.843, 6.018, 16.367], [3.667, 6.008, 19.225], [1.919, 7.187, 18.766], [3.653, 9.704, 17.808], [5.396, 7.298, 19.748], [8.82, 4.736, 19.726], [3.627, 0.655, 21.412], [1.869, 8.292, 23.422], [5.404, 8.673, 18.274], [5.309, 1.986, 19.512], [7.116, 0.655, 21.413], [0.121, 3.375, 21.599], [5.366, 8.296, 23.428], [1.873, 4.489, 21.888], [8.869, 5.852, 23.368], [5.372, 3.049, 23.414], [7.247, 3.374, 14.072], [6.466, 2.934, 12.145], [9.297, 4.303, 14.453], [-0.067, 4.574, 17.693], [5.685, 0.464, 12.418], [1.774, 6.01, 11.401], [9.742, 6.366, 15.131], [2.97, 1.296, 15.565], [6.909, 1.168, 14.538], [8.734, 10.428, 13.707], [10.043, 1.369, 14.856], [1.439, 0.175, 16.334], [3.848, 1.967, 17.402], [1.921, 3.484, 17.69], [2.201, 7.996, 15.678], [0.167, 9.547, 18.21], [1.351, 9.473, 13.458], [0.582, 2.966, 13.786], [4.407, 7.02, 17.47], [3.335, 8.43, 14.159]]}, "run_times": ["melt and quench of 2 cells with the learned potential PET-MAD, 64 runs (164 atoms): 2,374 to 6,176 s each on 4 vCPUs (AMD EPYC, Intel Xeon).", "r²SCAN relaxation, 128 runs (164 atoms): 116 to 1,543 s each on 16 vCPUs (AMD EPYC, Intel Xeon).", "HSE06 single point, 4 runs (164 atoms): 417 to 856 s each on 16 vCPUs (AMD EPYC, Intel Xeon)."]}